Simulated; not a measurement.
{"formula": "C8H18N2O12Se2V2", "space_group": "P-1", "property": "band gap", "method": {"name": "HSE06, without phonons or spin–orbit coupling", "program": "dft", "known_error": "In our tests on seven magnetic oxides of Ti or V, HSE06's gap was 0.9 to 2.2 eV wider than the measured one."}, "notes": ["Excitations within a partly filled d shell can absorb light far below this gap.", "Coordinates of k are in the reciprocal axes of the conventional cell.", "The remaining notes are on the crystal's structure and ground state.", "r²SCAN+U+rVV10 can choose the wrong magnetic order, or give one to a crystal that really has none.", "A U can give moments to a compound with one d electron that really has none, as it does the metal SrVO₃, and VO₂, whose ions really pair."], "structure": {"cell": {"a": 6.26, "b": 8.303, "c": 9.215, "alpha": 91.53, "beta": 105.66, "gamma": 107.88}, "sites": [["N", "2i", 0.0326, 0.0472, 0.2085], ["H", "2i", 0.0355, 0.8412, 0.0723], ["H", "2i", 0.0328, 0.1726, 0.1947], ["H", "2i", 0.18, 0.1783, 0.7375], ["H", "2i", 0.2264, 0.9854, 0.6808], ["H", "2i", 0.2622, 0.0388, 0.0827], ["H", "2i", 0.1932, 0.1217, 0.4414], ["H", "2i", 0.2373, 0.9365, 0.3684], ["H", "2i", 0.3356, 0.074, 0.8744], ["H", "2i", 0.3918, 0.1458, 0.331], ["V", "2i", 0.2496, 0.604, 0.8093], ["C", "2i", 0.0537, 0.5926, 0.4863], ["C", "2i", 0.0763, 0.9789, 0.0715], ["C", "2i", 0.1953, 0.0562, 0.7696], ["C", "2i", 0.2296, 0.0635, 0.3474], ["O", "2i", -0.0039, 0.6279, 0.3539], ["O", "2i", 0.0671, 0.3777, 0.1979], ["O", "2i", 0.1925, 0.6943, 0.6011], ["O", "2i", 0.227, 0.4454, 0.9648], ["O", "2i", 0.3979, 0.785, 0.9093], ["O", "2i", 0.4883, 0.5283, 0.7533], ["Se", "2i", 0.2823, 0.5289, 0.1482]], "relaxed_in": "r²SCAN+U+rVV10 (U = 1 eV on V)", "starting_structure": "a measured one from the Crystallography Open Database"}, "values": {"band_gap_eV": 3.93, "gap_type": "indirect", "valence_top_at": "zone-boundary point k = (0.5, 0, 0)", "conduction_bottom_at": "zone-boundary point k = (0, 0.5, 0)", "least_direct_gap_eV": 3.96, "least_direct_gap_at": "zone-boundary point k = (0.5, −0.5, 0)", "sizes_of_the_largest_moments_within_atomic_spheres_μB": {"V": 0.71, "O": 0.1}}, "ground_state": {"method": "r²SCAN+U+rVV10", "program": "dft", "energy_above_hull_meV_per_atom": 220, "band_gap_eV": 2.45, "magnetic_order": "antiferromagnetic"}, "run_times": {"this_property": ["HSE06 single point with band energies (44 atoms, 18 k-points, bands at 8 k-points, spin-polarised): 2.8 min on 16 vCPUs (AMD EPYC)."]}}